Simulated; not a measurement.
{"formula": "Ti5VZn4", "space_group": "P4/mmm", "property": "electric field gradients and quadrupole couplings", "method": {"name": "r²SCAN", "program": "dft", "known_error": "In our tests on 74 crystals, none a known magnet or with a U, 83 quadrupole couplings lay typically 10% from the measured ones, but small ones can be far off, and in four salts with nearly degenerate d orbitals Fe's Mössbauer splittings were mostly 1.6 to 3 times too large."}, "notes": ["The gradients are for atoms at rest. Vzz is the tensor's principal value of largest size. A coupling is the size of eQVzz/h, for the isotope's tabulated quadrupole moment Q (Stone, IAEA, INDC(NDS)-0833, 2021). A site's number counts its element's sites in the structure's order.", "The gradients are those of the magnetic state, whose order, uneven filling of the orbitals or slight distortion can give a site a gradient or an asymmetry that the structure's symmetry forbids. Where it makes a site's atoms differ, the largest is given. An NQR line leaves out the hyperfine field of that order, which would split it.", "The remaining notes are on the crystal's structure and ground state.", "r²SCAN can give a metal moments that are too large, or that the real one lacks, and can choose the wrong order."], "caution": "Some of these results are doubtful; see the notes after them.", "structure": {"cell": {"a": 3.136, "c": 15.666}, "sites": [["Ti", "1a", 0, 0, 0], ["Ti", "2g", 0, 0, 0.1984], ["Ti", "2g", 0, 0, 0.3988], ["V", "1d", 0.5, 0.5, 0.5], ["Zn", "2h", 0.5, 0.5, 0.0989], ["Zn", "2h", 0.5, 0.5, 0.2988]], "relaxed_in": "r²SCAN", "starting_structure": "a calculated one from the Alexandria database"}, "values": {"sites": {"Ti1": {"Vzz_1e21_V_per_m2": -0.02}, "Ti2": {"Vzz_1e21_V_per_m2": -0.13, "asymmetry": 0.0, "isotope": "49Ti", "quadrupole_coupling_size_MHz": 0.797, "highest_NQR_line_MHz": 0.171}, "Ti3": {"Vzz_1e21_V_per_m2": 0.1, "asymmetry": 0.0, "isotope": "49Ti", "quadrupole_coupling_size_MHz": 0.617, "highest_NQR_line_MHz": 0.132}, "V": {"Vzz_1e21_V_per_m2": 3.25, "asymmetry": 0.0, "Vzz_axis": "along c", "isotope": "51V", "quadrupole_coupling_size_MHz": 4.09, "highest_NQR_line_MHz": 0.875}, "Zn1": {"Vzz_1e21_V_per_m2": -0.01}, "Zn2": {"Vzz_1e21_V_per_m2": -0.55, "asymmetry": 0.0, "isotope": "67Zn", "quadrupole_coupling_size_MHz": 1.63, "highest_NQR_line_MHz": 0.49}}}, "ground_state": {"method": "r²SCAN", "program": "dft", "energy_above_hull_meV_per_atom": 16, "magnetic_order": "antiferromagnetic"}, "notes_on_the_results": {"notes": ["By Löwdin's projections, V's d orbitals hold 3.92 electrons, and dxy + dx²−y² − (dxz + dyz)/2 − dz² is −0.02, with z along the axis of Vzz. These counts move charge from anions to cations, so they compare only between sites with like neighbours, and to about 0.03 electron. A positive imbalance makes Vzz more positive, but uneven p orbitals, which aren't counted, often outweigh it.", "At Ti1, Ti2, Ti3, Zn1 and Zn2, a coarser mesh of k-points may change the gradient by up to a quarter, or by 0.04 × 10²¹ V/m² where it is small.", "At Ti1 the asymmetry comes out as 0.00, and 49Ti's coupling and highest NQR line as 0.113 and 0.024 MHz. Only Vzz is given as a value, and it shows only that the gradient is near zero, since in a metal so small a one may be mostly the k-mesh's noise.", "At Zn1 the asymmetry comes out as 0.00, and 67Zn's coupling and highest NQR line as 0.025 and 0.008 MHz. Only Vzz is given as a value, and it shows only that the gradient is near zero, since in a metal so small a one may be mostly the k-mesh's noise.", "The remaining notes are on the crystal's structure and ground state.", "Against the structure on which the magnetic orders were first compared, the lowest one's relaxation shifts atoms by up to 0.07 Å."]}, "run_times": {"this_property": ["r²SCAN single point with electric field gradients, 2 runs (20 atoms, spin-polarised): 38 s (288 k-points) and 42 s (588 k-points) on 16 vCPUs (AMD EPYC).", "r²SCAN single point (20 atoms, 288 k-points, spin-polarised): 42 s on 16 vCPUs (AMD EPYC).", "Together these used 33 vCPU-minutes."]}}